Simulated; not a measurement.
{"formula": "Ba2Si3O8", "space_group": "P2_1", "property": "spin–orbit splittings at the band edges", "method": {"name": "r²SCAN with spin–orbit coupling", "program": "dft", "known_error": "In our tests on 11 semiconductors with no atom heavier than tellurium, r²SCAN's split-off energies were typically 5% under the measured ones (in Carrier and Wei, arXiv:cond-mat/0403409), while its gaps are usually too narrow, and its spin splittings have had only one test against measurement (Sakano et al., arXiv:1205.3005)."}, "notes": ["The bands, and so the gap, were made self-consistent with spin–orbit coupling, with no atom moved.", "The remaining notes are on the crystal's structure and ground state.", "The gap in r²SCAN is typically 20 to 30% too narrow, by our tests."], "structure": {"cell": {"a": 12.471, "b": 4.693, "c": 13.992, "beta": 93.49}, "sites": [["Ba", "2a", 0.0819, 0, 0.1108], ["Ba", "2a", 0.083, 0.9548, 0.6113], ["Ba", "2a", 0.356, 0.4677, 0.5308], ["Ba", "2a", 0.3568, 0.4557, 0.0328], ["Si", "2a", 0.1497, 0.0222, 0.3886], ["Si", "2a", 0.1506, 0.9312, 0.8884], ["Si", "2a", 0.2236, 0.4324, 0.7753], ["Si", "2a", 0.2239, 0.5289, 0.2758], ["Si", "2a", 0.4715, 0.5256, 0.812], ["Si", "2a", 0.4749, 0.5269, 0.3123], ["O", "2a", 0.0293, 0.9532, 0.4153], ["O", "2a", 0.0309, 0.0097, 0.9152], ["O", "2a", 0.1409, 0.6032, 0.8424], ["O", "2a", 0.1468, 0.356, 0.3474], ["O", "2a", 0.184, 0.8576, 0.2899], ["O", "2a", 0.1898, 0.1004, 0.7923], ["O", "2a", 0.213, 0.4495, 0.1659], ["O", "2a", 0.2135, 0.4991, 0.6644], ["O", "2a", 0.2352, 0.9541, 0.9787], ["O", "2a", 0.2347, 0.9819, 0.4778], ["O", "2a", 0.3429, 0.49, 0.8272], ["O", "2a", 0.3457, 0.497, 0.3252], ["O", "2a", 0.4649, 0.9469, 0.5887], ["O", "2a", 0.4657, 0.9445, 0.0901], ["O", "2a", 0.4962, 0.8587, 0.7855], ["O", "2a", 0.4987, 0.3593, 0.7136]], "relaxed_in": "r²SCAN", "starting_structure": "a calculated one from the Materials Project"}, "values": {"r²SCAN_gap_without_the_coupling_eV": 5.2, "r²SCAN_gap_with_the_coupling_eV": 5.2, "valence_top_at": "Γ", "conduction_bottom_at": "Γ", "valence_spin_splitting_meV": 0, "valence_spin_splitting_coefficient_α_eV_Å": "under 0.05", "conduction_spin_splitting_meV": 0, "conduction_spin_splitting_coefficient_α_eV_Å": "under 0.05"}, "ground_state": {"method": "r²SCAN", "program": "dft", "energy_above_hull_meV_per_atom": 0, "magnetic_order": "none"}, "notes_on_the_results": {"notes": ["Without the coupling, neither edge is a threefold level that lies clear of the other bands, so no split-off energy is given.", "Spins at the valence edge: the band's two branches lie within 1 meV of each other. Near Γ they have no splitting that is linear in k, or one with a coefficient under 0.05 eV Å.", "Spins at the conduction edge: the band's two branches lie within 1 meV of each other. Near Γ they have no splitting that is linear in k, or one with a coefficient under 0.05 eV Å."]}, "run_times": {"this_property": ["r²SCAN+SOC single point with band energies (52 atoms, 12 k-points, with a search for the band edges): 97 min on 16 vCPUs (Intel Xeon)."]}}